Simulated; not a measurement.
{"formula": "Nb3Sb", "space_group": "Pm-3n", "property": "surface energy and work function", "of": {"face": "(1 0 0)", "termination": "half a plane of Nb, with Nb2Sb at 1.32 Å beneath it as cut"}, "method": {"name": "r²SCAN on a slab", "program": "dft", "known_error": "In our r²SCAN tests, work functions were 0.2 eV too low on average and up to 0.7 (37 faces of 16 crystals), and five elements' mean surface energies within 21% of measurement; compounds' are untested."}, "notes": ["The surface stress is rough: in our test on one face of a metal, it went from 0.8 to 1.9 N/m with the mesh and the thickness.", "The cut leaves half of one plane on each side, and a face that ends in a whole plane can have very different values.", "The cut breaks 32.3 Nb–Nb (2.64 to 3.23 Å) and 21.5 Nb–Sb (2.95 Å) bonds per nm², for the two new faces together.", "The slab is bare and stoichiometric. A learned potential (PET-OMat) chose its cut and starting positions, from which r²SCAN relaxed it. A reconstruction may have been missed, and no other thickness was tried.", "The values leave out spin–orbit coupling."], "structure": {"cell": {"a": 5.281}, "sites": [["Nb", "6c", 0.25, 0, 0.5], ["Sb", "2a", 0, 0, 0]], "relaxed_in": "r²SCAN", "starting_structure": "a measured one from the Crystallography Open Database", "slab": {"atoms": 48, "thickness_A": 15.8, "surface_cell": {"a": 7.47, "b": 7.47, "gamma": 90.0}}}, "values": {"surface_energy_J_per_m2": 2.16, "work_function_eV": 3.76, "tensile_surface_stress_averaged_over_directions_N_per_m": 2.4, "outer_atoms_move_out_from_slab_middle_A": {"Nb": -0.22}}, "ground_state": {"method": "r²SCAN", "program": "dft", "energy_above_hull_meV_per_atom": 0, "magnetic_order": "none"}, "notes_on_the_results": {"notes": ["Another cut of this face gives 2.21 J/m², as the mean of its two sides."]}, "run_times": {"this_property": ["The learned potential PET-OMat, first guess at the structure, which DFT may not use (8 atoms): 12 s on 4 vCPUs (AMD EPYC).", "The learned potential PET-OMat, screening and relaxations of candidate slabs, 3 runs (at most 112 atoms): from 48 s (1 face) to 2.1 min (8 faces) on 16 vCPUs (AMD EPYC), summing to 3.8 min.", "r²SCAN relaxation in a fixed cell, 5 runs (cell with vacuum): from 28 s (24 atoms, 35 k-points, 5 steps) to 58 s (40 atoms, 20 k-points, 7 steps) on 16 vCPUs (AMD EPYC), summing to 3.4 min.", "r²SCAN single point, 6 runs: from 18 s (16 atoms, 832 k-points) to 73 s (40 atoms, 48 k-points, cell with vacuum) on 16 vCPUs (AMD EPYC), summing to 4.6 min.", "r²SCAN single point, 3 runs (8 atoms): from 21 s (1,573 k-points) to 84 s (1,488 k-points) on 4 vCPUs (AMD EPYC), summing to 2.6 min.", "Together these used 3.3 vCPU-hours.", "These runs were for 5 cuts of its faces together."]}}